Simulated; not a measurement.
{"material": "amorphous SiO₂/largely crystalline HfO₂ with an oxide layer of 75% Th and 25% Mg", "family": "dipole layers between amorphous silica and largely crystalline hafnia", "design": {"dopant": "Th", "codopant": "Mg", "share": 25}, "added_cations_1e14_per_cm2": {"Mg": 1.81, "Th": 5.44}, "method": "Learned potentials made this structure. NEP89 quenched the two films, and PET-MAD relaxed them, and then, with every mass set to 25 u, melted the middle of the stack at 5000 K, held it at 3200 K for 4.5 ps, cooled it to 1400 K in 9 ps and then to 100 K, and relaxed it. r²SCAN at 500 eV (PAW, Γ point, dipole correction) then relaxed it for up to 12 steps, towards 0.12 eV/Å. Atoms tagged 0 stayed where the potentials put them, and those tagged 2 moved as one body. The undoped stacks' and crystalline oxides' values were calculated beforehand in the DFT code, with the same PAW files. A threshold shift is the vacuum step of a blank, which is the same stack with a layer of HfO₂, less this stack's.", "check_against_measurements": "This method missed its check: for six elements, differences between mean shifts were 0.32 V off, where 0.25 was allowed and predicting no change gives 0.44. That supports a large change's direction, and not its size. The other quantities are unchecked. No measured shift was compared for Th.", "limits": "There is no silicon channel, gate metal or fixed charge, and the layer was put at the interface by hand. The potentials have no explicit long-range electrostatics. PET-MAD's energies favour large dipoles more than r²SCAN's do, so it probably exaggerates differences between layers. The slab's free faces can set its gap. The melt's height is fixed by an assumed volume for each oxide, which the added thickness mostly repeats.", "note": "This is one small glass. Its step scatters from glass to glass by 0.6 to 1.2 V, depending on the layer, so only the mean of many is a prediction. A state's shares are as the DFT code divides it among the atoms, and another division would give other shares.", "zero_of_the_shifts": "The blank only adds HfO₂ to HfO₂, which should shift nothing, yet its vacuum step lies 0.26 ± 0.05 V from that of the stack with no layer, for an unknown cause. So the zero of these shifts is unsure by about that much, and those from the blank were mostly more negative than the measured ones.", "threshold_shift_of_all_cells_V": {"mean": -0.426, "standard_error": 0.066, "cells": 126, "mean_from_the_stack_with_no_layer": -0.151}, "r2SCAN": {"vacuum_step_hafnia_less_silica_eV": -1.242, "slab_gap_eV": 4.281, "highest_filled_state_shares": {"O": 0.9, "Si": 0.0, "Hf": 0.01, "Th": 0.08, "Mg": 0.0}, "lowest_empty_state_shares": {"O": 0.4, "Si": 0.0, "Hf": 0.58, "Th": 0.01, "Mg": 0.01}, "threshold_shift_V": -0.308, "largest_force_left_eV_per_angstrom": 0.664, "dopants": {"Mg": {"effective_coordination_number": 4.44, "oxygen_bond_angstrom": 2.049, "share_of_its_oxygens_on_Si": 0.3, "share_of_its_oxygens_on_Hf": 0.9}, "Th": {"effective_coordination_number": 4.9, "oxygen_bond_angstrom": 2.296, "share_of_its_oxygens_on_Si": 0.41, "share_of_its_oxygens_on_Hf": 0.45}}, "Si_O_Si_bridges": 42, "oxygens_on_one_Si": 12, "O_O_bonds": 0}, "structure_from_the_learned_potentials": {"cell_angstrom": [10.5, 10.5, 30.0], "elements": "O O Si O O O O O O O Si O O O Si Si O O Si Si O O Si Si O O Si O Si Si O Si Si Si Si Si O Si Si O Si O Si O O O O O Si O O O O O O Si O O O O O O O Si O O Si O O O O O Hf O O Hf O O O O O Hf Hf Hf O Hf O O O O Hf O O O Hf O O Hf Hf O O O O O O O Hf O O O Hf Hf Hf O O O O O O O O Hf O O O Hf Hf Hf O Hf O Hf O O Hf O O O O Hf Hf Hf O O O O O Th O Th Mg O Th O O O Th O O Th Mg O Th O O O", "tags": "0101110100101101000010010111110001110000000001010000111101111101111110002112122122111122222122111122112112122111211221212211211212222112112212211111111111111111111111", "positions_angstrom": [[8.918, 8.432, 8.66], [3.237, 0.267, 12.577], [9.775, 1.052, 7.426], [8.253, 10.37, 10.268], [9.869, 8.508, 11.188], [6.0, 10.498, 11.358], [4.837, 8.443, 8.258], [10.473, 6.921, 13.087], [6.283, 1.078, 8.873], [0.777, 1.049, 6.838], [6.319, 9.025, 12.049], [5.702, 6.305, 5.829], [1.023, 0.225, 11.126], [4.892, 6.574, 10.206], [7.134, 6.383, 6.701], [0.327, 8.425, 12.505], [3.78, 4.45, 5.574], [2.109, 9.531, 5.714], [1.842, 8.138, 6.555], [5.511, 2.351, 8.228], [6.963, 9.283, 13.52], [2.535, 3.349, 7.528], [4.111, 5.93, 6.225], [8.756, 3.336, 10.697], [6.579, 3.515, 8.005], [8.49, 7.95, 17.259], [0.479, 1.41, 10.184], [3.735, 5.61, 12.234], [9.836, 8.744, 17.7], [8.619, 8.805, 10.218], [4.159, 5.885, 7.849], [8.142, 3.76, 7.727], [2.794, 3.078, 9.097], [3.812, 1.658, 13.29], [2.766, 4.364, 11.873], [0.926, 5.79, 13.878], [8.94, 2.442, 7.126], [2.239, 0.499, 6.412], [9.228, 8.556, 7.069], [8.087, 7.658, 6.3], [5.133, 6.892, 8.692], [8.111, 5.044, 6.702], [3.501, 2.99, 6.263], [4.367, 2.756, 9.296], [4.866, 2.257, 6.753], [10.171, 2.55, 10.975], [2.849, 6.98, 5.906], [6.323, 5.824, 12.382], [3.508, 9.333, 8.587], [3.264, 0.193, 7.693], [6.653, 6.576, 8.244], [2.259, 8.384, 8.124], [7.306, 8.186, 10.997], [1.445, 4.736, 12.734], [3.364, 2.933, 12.381], [2.432, 9.949, 11.434], [0.204, 7.961, 6.612], [2.502, 4.225, 10.251], [7.515, 2.248, 10.899], [5.002, 8.08, 12.277], [3.144, 2.536, 18.652], [0.556, 8.821, 16.667], [8.663, 4.085, 9.238], [6.969, 0.823, 10.332], [3.376, 9.724, 10.14], [8.687, 4.388, 11.87], [5.007, 6.493, 11.806], [1.838, 1.873, 9.485], [7.763, 7.705, 19.888], [9.102, 10.183, 6.817], [2.8, 1.732, 5.481], [9.939, 0.973, 9.046], [10.272, 8.035, 24.092], [4.966, 10.482, 20.864], [8.495, 10.382, 20.847], [6.772, 2.787, 24.095], [1.51, 5.134, 20.915], [1.525, 4.081, 24.467], [3.272, 1.312, 22.705], [3.388, 0.02, 18.807], [10.27, 9.287, 22.509], [3.272, 2.786, 24.093], [3.204, 2.634, 16.441], [8.459, 1.183, 19.252], [9.268, 1.782, 15.538], [8.6, 6.271, 18.753], [8.522, 1.642, 24.519], [3.272, 6.563, 22.707], [6.773, 6.562, 22.707], [8.52, 9.33, 24.467], [8.522, 5.45, 22.994], [4.907, 6.509, 17.076], [10.273, 6.565, 22.703], [1.521, 1.64, 24.517], [5.065, 1.308, 18.911], [3.913, 9.076, 15.472], [5.046, 2.702, 20.386], [10.268, 3.75, 20.405], [3.272, 8.036, 24.094], [5.022, 1.64, 24.518], [1.513, 2.637, 20.525], [8.543, 2.616, 20.714], [10.271, 1.313, 22.706], [1.655, 1.18, 16.902], [1.994, 6.536, 14.79], [5.022, 6.89, 24.519], [4.753, 6.44, 19.096], [6.771, 9.286, 22.51], [10.271, 4.037, 22.512], [8.485, 4.978, 17.126], [6.709, 9.216, 20.454], [1.603, 1.206, 18.984], [6.773, 8.035, 24.094], [9.792, 10.16, 18.542], [10.441, 5.117, 18.849], [5.018, 4.081, 24.467], [8.518, 4.082, 24.469], [6.597, 5.36, 18.851], [6.772, 1.313, 22.707], [1.817, 4.124, 16.575], [8.524, 6.89, 24.519], [5.022, 0.2, 22.994], [3.141, 5.203, 18.947], [10.31, 7.693, 18.945], [3.272, 4.036, 22.509], [3.25, 3.782, 20.397], [6.809, 3.892, 20.359], [1.521, 0.2, 22.992], [3.046, 7.712, 18.774], [5.022, 5.45, 22.994], [5.021, 9.33, 24.467], [8.52, 0.201, 22.994], [6.772, 4.035, 22.511], [6.719, 0.023, 18.871], [3.234, 9.142, 20.337], [1.52, 9.331, 24.465], [5.368, 1.608, 13.665], [8.557, 5.166, 20.675], [3.272, 9.285, 22.51], [10.272, 2.786, 24.095], [1.508, 6.545, 19.438], [1.521, 5.451, 22.994], [1.521, 6.89, 24.519], [6.898, 10.458, 15.949], [0.245, 9.507, 13.699], [5.075, 2.084, 17.036], [7.422, 3.657, 14.742], [6.281, 4.436, 16.534], [1.599, 7.891, 20.84], [10.167, 3.552, 16.52], [3.149, 5.734, 16.087], [1.488, 10.446, 20.623], [7.489, 1.227, 14.356], [5.036, 8.005, 20.305], [6.804, 6.415, 15.194], [2.923, 1.607, 14.679], [8.122, 5.561, 13.58], [4.257, 4.196, 15.65], [1.9, 8.516, 11.999], [1.889, 9.874, 15.279], [10.391, 9.125, 20.552], [10.189, 2.309, 18.729], [6.041, 8.487, 15.698], [10.237, 4.973, 14.672], [4.975, 5.182, 20.836], [7.033, 2.618, 18.709]]}, "structure_after_r2SCAN": {"cell_angstrom": [10.5, 10.5, 30.0], "elements": "O O Si O O O O O O O Si O O O Si Si O O Si Si O O Si Si O O Si O Si Si O Si Si Si Si Si O Si Si O Si O Si O O O O O Si O O O O O O Si O O O O O O O Si O O Si O O O O O Hf O O Hf O O O O O Hf Hf Hf O Hf O O O O Hf O O O Hf O O Hf Hf O O O O O O O Hf O O O Hf Hf Hf O O O O O O O O Hf O O O Hf Hf Hf O Hf O Hf O O Hf O O O O Hf Hf Hf O O O O O Th O Th Mg O Th O O O Th O O Th Mg O Th O O O", "tags": "0101110100101101000010010111110001110000000001010000111101111101111110002112122122111122222122111122112112122111211221212211211212222112112212211111111111111111111111", "positions_angstrom": [[8.918, 8.432, 8.66], [3.234, 0.232, 12.518], [9.775, 1.052, 7.426], [8.218, 10.361, 10.236], [9.861, 8.543, 11.116], [5.989, 10.477, 11.373], [4.837, 8.443, 8.258], [10.33, 6.895, 12.934], [6.283, 1.078, 8.873], [0.777, 1.049, 6.838], [6.298, 8.974, 12.03], [5.702, 6.305, 5.829], [1.001, 0.222, 11.123], [4.732, 6.632, 10.183], [7.134, 6.383, 6.701], [0.287, 8.391, 12.437], [3.78, 4.45, 5.574], [2.109, 9.531, 5.714], [1.842, 8.138, 6.555], [5.511, 2.351, 8.228], [6.95, 9.245, 13.481], [2.535, 3.349, 7.528], [4.111, 5.93, 6.225], [8.748, 3.333, 10.699], [6.579, 3.515, 8.005], [7.983, 8.001, 16.888], [0.488, 1.415, 10.177], [3.602, 5.625, 12.246], [9.308, 8.7, 17.504], [8.59, 8.803, 10.195], [4.159, 5.885, 7.849], [8.142, 3.76, 7.727], [2.794, 3.078, 9.097], [3.597, 1.651, 13.264], [2.636, 4.377, 11.869], [0.726, 5.807, 13.83], [8.94, 2.442, 7.126], [2.239, 0.499, 6.412], [9.228, 8.556, 7.069], [8.087, 7.658, 6.3], [5.133, 6.892, 8.692], [8.111, 5.044, 6.702], [3.501, 2.99, 6.263], [4.367, 2.756, 9.296], [4.866, 2.257, 6.753], [10.171, 2.56, 10.957], [2.849, 6.98, 5.906], [6.206, 5.612, 12.11], [3.508, 9.333, 8.587], [3.264, 0.193, 7.693], [6.653, 6.576, 8.244], [2.259, 8.384, 8.124], [7.28, 8.152, 10.967], [1.316, 4.739, 12.739], [3.18, 2.925, 12.348], [2.394, 9.915, 11.416], [0.204, 7.961, 6.612], [2.446, 4.231, 10.232], [7.512, 2.223, 10.919], [5.017, 7.999, 12.304], [2.587, 2.555, 18.47], [0.186, 8.664, 16.671], [8.663, 4.085, 9.238], [6.948, 0.812, 10.331], [3.362, 9.705, 10.137], [8.652, 4.37, 11.879], [4.902, 6.434, 11.762], [1.851, 1.858, 9.476], [6.483, 7.511, 19.188], [9.102, 10.183, 6.817], [2.8, 1.732, 5.481], [9.939, 0.973, 9.046], [9.663, 8.033, 23.852], [4.377, 10.499, 20.613], [7.87, 10.245, 20.582], [6.163, 2.785, 23.855], [0.963, 5.186, 20.65], [0.916, 4.078, 24.227], [2.663, 1.309, 22.465], [2.782, 0.017, 18.568], [9.662, 9.284, 22.269], [2.663, 2.783, 23.853], [2.643, 2.706, 16.271], [7.875, 1.104, 19.022], [9.107, 1.682, 15.255], [7.941, 6.191, 18.531], [7.913, 1.639, 24.279], [2.663, 6.56, 22.467], [6.164, 6.559, 22.467], [7.912, 9.328, 24.227], [7.914, 5.447, 22.754], [4.586, 6.616, 16.947], [9.664, 6.562, 22.463], [0.912, 1.637, 24.277], [4.498, 1.316, 18.677], [3.694, 9.155, 15.512], [4.45, 2.693, 20.184], [9.693, 3.743, 20.158], [2.663, 8.034, 23.854], [4.413, 1.637, 24.278], [0.935, 2.691, 20.301], [7.983, 2.572, 20.496], [9.663, 1.311, 22.466], [1.146, 1.203, 16.721], [1.675, 6.622, 14.82], [4.414, 6.887, 24.279], [4.367, 6.507, 18.97], [6.162, 9.283, 22.27], [9.662, 4.034, 22.272], [7.931, 5.056, 16.904], [5.986, 9.2, 20.209], [1.03, 1.251, 18.778], [6.164, 8.032, 23.854], [9.229, 10.144, 18.288], [9.876, 5.103, 18.628], [4.409, 4.078, 24.228], [7.91, 4.079, 24.229], [5.971, 5.054, 18.58], [6.163, 1.31, 22.467], [1.249, 4.14, 16.488], [7.916, 6.887, 24.279], [4.413, 0.197, 22.754], [2.694, 5.271, 18.662], [9.528, 7.667, 18.871], [2.663, 4.034, 22.269], [2.692, 3.846, 20.132], [6.22, 3.77, 20.138], [0.912, 0.198, 22.752], [2.502, 7.706, 18.529], [4.413, 5.448, 22.755], [4.412, 9.328, 24.227], [7.912, 0.198, 22.754], [6.163, 4.032, 22.271], [6.084, -0.066, 18.614], [2.597, 9.14, 20.088], [0.911, 9.328, 24.225], [5.137, 1.728, 13.681], [7.945, 5.184, 20.432], [2.663, 9.282, 22.27], [9.663, 2.783, 23.855], [0.925, 6.556, 19.162], [0.912, 5.448, 22.755], [0.912, 6.887, 24.279], [6.613, 10.569, 15.8], [0.173, 9.433, 13.654], [4.496, 2.114, 16.848], [7.296, 3.695, 14.658], [5.768, 4.477, 16.204], [0.97, 7.922, 20.545], [9.621, 3.542, 16.286], [2.691, 5.81, 16.227], [0.87, 10.497, 20.419], [7.286, 1.22, 14.152], [4.274, 7.999, 20.345], [6.345, 6.376, 14.894], [2.592, 1.577, 14.562], [7.94, 5.666, 13.446], [3.693, 4.283, 15.521], [1.86, 8.474, 11.952], [1.628, 9.821, 15.369], [9.838, 9.172, 20.329], [9.597, 2.279, 18.516], [5.822, 8.513, 15.655], [9.965, 5.043, 14.558], [4.407, 5.183, 20.628], [6.435, 2.447, 18.536]]}, "run_times": ["melt and quench of 2 cells with the learned potential PET-MAD, 64 runs (166 atoms): 3,061 to 6,061 s each on 4 vCPUs (AMD EPYC, Intel Xeon).", "r²SCAN relaxation, 127 runs (166 atoms): 162 to 914 s each on 16 vCPUs (AMD EPYC, Intel Xeon).", "HSE06 single point, 4 runs (166 atoms): 492 to 948 s each on 16 vCPUs (AMD EPYC, Intel Xeon)."]}